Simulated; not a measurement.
{"material": "amorphous SiO₂/largely crystalline HfO₂ with an oxide layer of 50% Gd and 50% Sm, at 3.6×10¹⁴ cations/cm²", "family": "thinner and thicker dipole layers between amorphous silica and largely crystalline hafnia", "design": {"dopant": "Sm", "codopant": "Gd", "share": 50, "cations": 4}, "added_cations_1e14_per_cm2": {"Gd": 1.81, "Sm": 1.81}, "method": "Learned potentials made this structure. NEP89 quenched the two films, and PET-MAD relaxed them, and then, with every mass set to 25 u, melted the middle of the stack at 5000 K, held it at 3200 K for 4.5 ps, cooled it to 1400 K in 9 ps and then to 100 K, and relaxed it. r²SCAN in VASP at 420 eV (PAW, Γ point, dipole correction) then relaxed it for up to 12 steps, towards 0.12 eV/Å. Atoms tagged 0 stayed where the potentials put them, and those tagged 2 moved as one body. A threshold shift is the vacuum step of a blank, which is the same stack with a layer of HfO₂, less this stack's. The learned potential is poor for open 4f shells, so it melted Y in place of Gd, and only the DFT relaxation tells the two apart. There Gd is trivalent, with its 4f electrons held in the core, so their levels are left out of the gap. The learned potential is poor for open 4f shells, so it melted Y in place of Sm, and only the DFT relaxation tells the two apart. There Sm is trivalent, with its 4f electrons held in the core, so their levels are left out of the gap. Our DFT code has no PAW file of Eu, Gd or Yb with 4f in the core, so VASP calculated these cells. The undoped ones are our DFT code's. The blank's layer has as many cations as this one. What HSE06 adds to the blank is taken from a blank with eight. No cell was tested for whether bonds still join the silica to the hafnia.", "check_against_measurements": "At this dose the method failed its check. With La, Al and Y, mean shifts from the blank were 0.165 V off, where predicting no shift gives 0.166, though the three came out in the measured order. From the stack with no layer, which wasn't the check's zero, they were 0.05 V off. The measured values were interpolated or scaled from other doses, and the other elements and quantities are unchecked at this one. Measured with Gd alone, in other stacks: about −0.35 V from a cap of unknown dose, though +0.11 V without the gate's silicon overlayer (Caraveo-Frescas et al., Applied Physics Letters, 2012). No measured shift was compared for Sm.", "limits": "There is no silicon channel, gate metal or fixed charge, and the layer was put at the interface by hand. The potentials have no explicit long-range electrostatics. PET-MAD's energies favour large dipoles more than r²SCAN's do, so it probably exaggerates differences between layers. The slab's free faces can set its gap. The melt's height is fixed by an assumed volume for each oxide, which the added thickness mostly repeats.", "note": "This is one small glass. Its step scatters from glass to glass by 0.6 to 1.2 V, depending on the layer, so only the mean of many is a prediction. A state's shares are of its weight inside VASP's PAW spheres, and another division would give other shares.", "caution": "Some of these results are doubtful; see the notes after them.", "zero_of_the_shifts": "The blank only adds HfO₂ to HfO₂, which should shift nothing, yet its vacuum step lies 0.21 ± 0.05 V from that of the stack with no layer, for an unknown cause. So the zero of these shifts is unsure by about that much, and those from the blank were mostly more negative than the measured ones.", "threshold_shift_of_all_cells_V": {"mean": -0.301, "standard_error": 0.076, "cells": 128, "mean_from_the_stack_with_no_layer": -0.088}, "r2SCAN": {"vacuum_step_hafnia_less_silica_eV": -1.539, "slab_gap_eV": 4.265, "highest_filled_state_shares": {"O": 0.96, "Si": 0.01, "Hf": 0.0, "Gd": 0.0, "Sm": 0.03}, "lowest_empty_state_shares": {"O": 0.14, "Si": 0.0, "Hf": 0.86, "Gd": 0.0, "Sm": 0.0}, "threshold_shift_V": -0.133, "largest_force_left_eV_per_angstrom": 0.098, "dopants": {"Gd": {"effective_coordination_number": 4.03, "oxygen_bond_angstrom": 2.22, "share_of_its_oxygens_on_Si": 0.62, "share_of_its_oxygens_on_Hf": 0.62}, "Sm": {"effective_coordination_number": 4.93, "oxygen_bond_angstrom": 2.274, "share_of_its_oxygens_on_Si": 1.0, "share_of_its_oxygens_on_Hf": 0.0}}, "Si_O_Si_bridges": 41, "oxygens_on_one_Si": 14, "O_O_bonds": 0}, "structure_from_the_learned_potentials": {"cell_angstrom": [10.5, 10.5, 28.0], "elements": "O Si O O O O O O O O O O O Si Si Si O O Si Si O O O O Si Si O Si Si O Si O Si O O O O Si O Si Si O O O Si O O O O O Si O O O O O O O Si O Si O Si O O Si Si Si Si O O O Hf O O Hf Hf O O O O O O O O O O O O Hf O O O Hf O Hf O O O O O O Hf O Hf O O Hf Hf Hf O O Hf O O O Hf Hf O O O O Hf O Hf Hf O Hf O Hf O Hf O O Hf Hf O O O Hf O O O Hf O O Gd O O O Gd O Sm Sm", "tags": "0110011100010000110011011111000110010011100000101001011000011110001100111112112222211121222111121121222111221121222211221121212211222112221112121111111111", "positions_angstrom": [[9.02, 7.674, 6.262], [5.948, 8.512, 13.951], [3.268, 6.669, 11.156], [6.569, 7.898, 8.872], [5.704, 0.952, 7.914], [3.109, 8.925, 12.284], [8.845, 3.542, 13.19], [2.708, 1.857, 9.576], [7.184, 9.766, 6.325], [5.627, 4.313, 5.696], [6.888, 3.154, 7.581], [9.349, 6.315, 12.438], [9.786, 10.264, 6.222], [10.114, 6.482, 6.6], [3.222, 9.884, 6.543], [6.782, 3.162, 5.953], [0.529, 7.664, 15.06], [5.365, 3.75, 16.879], [4.653, 4.762, 6.962], [9.652, 3.538, 6.237], [5.916, 6.034, 10.632], [0.762, 6.487, 10.706], [3.261, 10.345, 8.095], [5.855, 2.638, 9.952], [8.508, 2.159, 13.946], [2.22, 6.182, 10.007], [1.762, 10.048, 10.453], [1.576, 6.398, 14.851], [9.175, 4.836, 8.859], [6.327, 1.685, 5.462], [5.993, 0.391, 6.39], [7.387, 10.04, 10.518], [1.626, 9.558, 11.987], [0.166, 2.249, 6.095], [3.303, 5.57, 6.538], [0.304, 8.618, 12.109], [5.41, 5.811, 7.928], [2.508, 6.942, 6.955], [6.288, 3.56, 12.363], [5.458, 2.556, 11.515], [7.815, 8.761, 9.587], [2.224, 7.022, 8.547], [3.272, 8.268, 6.462], [9.987, 6.098, 8.192], [8.67, 9.215, 6.753], [1.891, 0.118, 5.921], [6.995, 9.25, 12.933], [4.352, 3.371, 7.799], [3.85, 2.736, 11.681], [10.084, 5.055, 5.79], [0.534, 0.724, 6.625], [9.478, 4.4, 10.381], [1.067, 7.062, 6.243], [1.952, 8.768, 17.012], [8.81, 7.82, 10.475], [8.748, 9.251, 8.374], [8.274, 3.358, 5.381], [9.363, 3.619, 7.82], [5.638, 2.512, 8.387], [1.319, 2.863, 11.635], [7.129, 0.07, 12.047], [8.809, 6.676, 17.02], [10.035, 7.336, 11.423], [4.597, 10.316, 5.822], [0.81, 0.624, 8.254], [6.348, 6.304, 9.128], [2.541, 3.048, 10.669], [3.623, 7.389, 12.568], [2.168, 0.381, 9.144], [7.698, 5.417, 9.123], [6.855, 7.837, 15.096], [2.483, 4.554, 9.928], [0.137, 7.587, 17.108], [4.848, 9.583, 14.409], [7.196, 9.141, 18.724], [1.906, 0.76, 22.186], [1.789, 10.226, 18.415], [3.516, 6.127, 18.719], [3.654, 7.159, 22.618], [3.654, 9.966, 22.559], [7.153, 9.968, 22.566], [7.156, 1.91, 22.617], [3.655, 4.717, 22.564], [8.964, 3.798, 16.92], [7.144, 3.662, 18.882], [1.888, 3.321, 17.083], [8.895, 4.763, 20.61], [2.107, 6.248, 16.462], [8.904, 7.485, 20.803], [8.904, 0.763, 22.189], [5.403, 10.011, 20.605], [0.18, 0.928, 18.842], [9.762, 1.621, 14.886], [5.232, 10.194, 18.508], [0.283, 6.069, 18.487], [1.905, 6.011, 22.191], [2.792, 6.857, 13.858], [5.288, 6.397, 16.925], [8.894, 10.012, 20.605], [5.171, 7.384, 13.01], [7.153, 4.719, 22.572], [5.404, 4.763, 20.61], [5.406, 0.762, 22.19], [3.593, 8.852, 18.998], [5.384, 5.0, 18.493], [0.14, 8.798, 18.932], [3.655, 1.907, 22.616], [0.156, 3.348, 21.091], [10.499, 2.314, 17.265], [1.906, 4.805, 18.466], [1.902, 4.759, 20.608], [8.577, 1.312, 17.52], [3.657, 8.597, 21.088], [1.906, 2.232, 20.799], [5.405, 7.484, 20.805], [1.902, 10.008, 20.603], [3.621, 7.566, 17.346], [8.862, 5.107, 18.461], [0.153, 9.967, 22.556], [0.156, 7.159, 22.616], [3.717, 1.836, 15.238], [5.781, 1.285, 17.5], [0.156, 8.596, 21.087], [3.465, 0.833, 18.354], [7.155, 3.353, 21.093], [9.052, 10.155, 18.483], [7.156, 7.161, 22.619], [3.656, 3.348, 21.09], [0.118, 3.599, 18.949], [7.162, 2.656, 16.891], [0.157, 1.908, 22.616], [8.904, 6.013, 22.194], [5.407, 2.235, 20.805], [7.07, 6.198, 18.698], [6.929, 7.582, 17.064], [5.406, 6.012, 22.194], [8.905, 2.236, 20.802], [0.154, 4.717, 22.562], [5.212, 8.878, 17.061], [3.818, 2.393, 17.055], [3.706, 3.615, 18.951], [1.905, 7.482, 20.801], [7.245, 2.276, 14.958], [7.154, 8.602, 21.091], [1.568, 0.119, 13.206], [5.694, 0.962, 12.029], [3.802, 0.681, 13.552], [1.191, 0.737, 16.602], [0.968, 5.047, 14.335], [9.458, 9.263, 16.704], [0.227, 10.177, 15.003], [8.246, 1.015, 12.738], [0.139, 4.39, 12.477], [7.592, 5.061, 11.607]]}, "structure_after_r2SCAN": {"cell_angstrom": [10.5, 10.5, 28.0], "elements": "O Si O O O O O O O O O O O Si Si Si O O Si Si O O O O Si Si O Si Si O Si O Si O O O O Si O Si Si O O O Si O O O O O Si O O O O O O O Si O Si O Si O O Si Si Si Si O O O Hf O O Hf Hf O O O O O O O O O O O O Hf O O O Hf O Hf O O O O O O Hf O Hf O O Hf Hf Hf O O Hf O O O Hf Hf O O O O Hf O Hf Hf O Hf O Hf O Hf O O Hf Hf O O O Hf O O O Hf O O Gd O O O Gd O Sm Sm", "tags": "0110011100010000110011011111000110010011100000101001011000011110001100111112112222211121222111121121222111221121222211221121212211222112221112121111111111", "positions_angstrom": [[9.02, 7.674, 6.262], [5.722, 8.595, 13.871], [3.164, 6.549, 11.202], [6.569, 7.898, 8.872], [5.704, 0.952, 7.914], [2.912, 8.853, 12.248], [8.713, 3.473, 13.14], [2.758, 1.852, 9.52], [7.184, 9.766, 6.325], [5.627, 4.313, 5.696], [6.888, 3.154, 7.581], [9.388, 6.314, 12.482], [9.786, 10.264, 6.222], [10.114, 6.482, 6.6], [3.222, 9.884, 6.543], [6.782, 3.162, 5.953], [0.168, 7.556, 14.963], [4.954, 3.804, 16.719], [4.653, 4.762, 6.962], [9.652, 3.538, 6.237], [5.832, 6.054, 10.604], [0.692, 6.592, 10.634], [3.261, 10.345, 8.095], [5.903, 2.707, 9.938], [8.287, 2.143, 13.933], [2.135, 6.178, 9.995], [1.724, 10.079, 10.444], [1.275, 6.344, 14.815], [9.175, 4.836, 8.859], [6.327, 1.685, 5.462], [5.993, 0.391, 6.39], [7.385, 10.082, 10.464], [1.489, 9.575, 11.953], [0.166, 2.249, 6.095], [3.303, 5.57, 6.538], [0.137, 8.694, 12.065], [5.41, 5.811, 7.928], [2.508, 6.942, 6.955], [6.204, 3.574, 12.413], [5.443, 2.6, 11.475], [7.792, 8.771, 9.573], [2.224, 7.022, 8.547], [3.272, 8.268, 6.462], [9.987, 6.098, 8.192], [8.67, 9.215, 6.753], [1.891, 0.118, 5.921], [6.775, 9.174, 12.762], [4.352, 3.371, 7.799], [3.838, 2.822, 11.602], [10.084, 5.055, 5.79], [0.534, 0.724, 6.625], [9.491, 4.395, 10.368], [1.067, 7.062, 6.243], [1.535, 8.81, 16.814], [8.695, 7.773, 10.498], [8.748, 9.251, 8.374], [8.274, 3.358, 5.381], [9.363, 3.619, 7.82], [5.638, 2.512, 8.387], [1.345, 2.631, 11.608], [7.02, 0.048, 11.986], [8.387, 6.745, 16.907], [9.964, 7.347, 11.419], [4.597, 10.316, 5.822], [0.81, 0.624, 8.254], [6.348, 6.304, 9.128], [2.504, 3.017, 10.615], [3.409, 7.339, 12.596], [2.168, 0.381, 9.144], [7.698, 5.417, 9.123], [6.606, 7.972, 15.055], [2.3, 4.528, 9.932], [-0.302, 7.625, 16.969], [4.689, 9.76, 14.234], [6.78, 9.195, 18.554], [1.474, 0.836, 21.985], [1.385, 10.27, 18.237], [3.128, 6.189, 18.602], [3.222, 7.234, 22.417], [3.222, 10.041, 22.358], [6.721, 10.043, 22.365], [6.724, 1.985, 22.416], [3.223, 4.792, 22.363], [8.538, 3.857, 16.744], [6.727, 3.711, 18.707], [1.475, 3.368, 16.952], [8.463, 4.838, 20.409], [1.768, 6.241, 16.428], [8.472, 7.56, 20.602], [8.472, 0.838, 21.988], [4.971, 10.086, 20.404], [-0.234, 0.967, 18.636], [9.52, 1.684, 14.943], [4.804, 10.259, 18.323], [-0.133, 6.122, 18.323], [1.473, 6.086, 21.99], [2.503, 6.855, 13.858], [4.875, 6.47, 16.784], [8.462, 10.087, 20.404], [4.934, 7.368, 13.092], [6.721, 4.794, 22.371], [4.972, 4.838, 20.408], [4.974, 0.837, 21.989], [3.161, 8.922, 18.817], [4.963, 5.063, 18.315], [-0.269, 8.854, 18.76], [3.223, 1.982, 22.415], [-0.276, 3.423, 20.89], [10.103, 2.352, 17.071], [1.494, 4.878, 18.284], [1.47, 4.834, 20.407], [8.142, 1.383, 17.402], [3.225, 8.672, 20.887], [1.474, 2.308, 20.598], [4.973, 7.559, 20.604], [1.47, 10.083, 20.402], [3.213, 7.612, 17.223], [8.458, 5.143, 18.283], [-0.279, 10.042, 22.355], [-0.276, 7.234, 22.415], [3.36, 1.953, 15.104], [5.362, 1.351, 17.353], [-0.276, 8.671, 20.886], [3.061, 0.88, 18.197], [6.723, 3.428, 20.892], [8.643, 10.226, 18.303], [6.724, 7.236, 22.418], [3.224, 3.423, 20.889], [-0.321, 3.669, 18.758], [6.748, 2.71, 16.759], [-0.275, 1.983, 22.414], [8.472, 6.088, 21.993], [4.975, 2.31, 20.604], [6.652, 6.232, 18.55], [6.512, 7.647, 16.988], [4.974, 6.087, 21.993], [8.473, 2.311, 20.601], [-0.278, 4.792, 22.361], [4.778, 8.933, 16.899], [3.402, 2.457, 16.935], [3.288, 3.683, 18.768], [1.473, 7.557, 20.6], [6.961, 2.264, 14.848], [6.722, 8.677, 20.89], [1.419, 0.142, 13.16], [5.636, 0.994, 11.928], [3.6, 0.871, 13.388], [0.906, 0.808, 16.486], [0.817, 4.911, 14.376], [9.105, 9.34, 16.547], [0.017, 10.171, 14.9], [8.136, 0.91, 12.798], [0.113, 4.229, 12.432], [7.53, 5.138, 11.667]]}, "notes_on_the_results": {"known_limit": "Where our DFT code holds a lanthanide's 4f shell in the core, it uses pslibrary's PAW files with an added f projector. That projector was set by agreement with VASP, so a repeat in VASP isn't wholly independent. "}, "run_times": ["melt and quench of 2 cells with the learned potential PET-MAD, 64 runs (154 atoms): 2,703 to 4,880 s each on 4 vCPUs (AMD EPYC).", "r²SCAN relaxation in VASP, 128 runs (154 atoms): 825 to 3,685 s each on 16 vCPUs (AMD EPYC, Intel Xeon).", "HSE06 single point in VASP, 4 runs (154 atoms): 1,452 to 1,565 s each on 16 vCPUs (AMD EPYC)."]}